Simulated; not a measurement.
{"formula": "Ta3MoSeS7", "space_group": "R3m", "property": "a calculation that gave no result", "of": {"calculation": "magnetocrystalline anisotropy", "settings": {"functional": "r2SCAN", "self-consistent": false}}, "method": {"name": "magnetocrystalline anisotropy, for the crystal as relaxed in r²SCAN+rVV10", "program": "dft"}, "caution": "The crystal's structure or ground state is in some doubt; see the notes after the results.", "structure": {"cell": {"a": 3.307, "c": 74.14}, "sites": [["Ta", "3a", 0, 0, 0], ["Ta", "3a", 0, 0, 0.2502], ["Ta", "3a", 0, 0, 0.5005], ["Mo", "3a", 0, 0, 0.7482], ["Se", "3a", 0, 0, 0.4373], ["S", "3a", 0, 0, 0.146], ["S", "3a", 0, 0, 0.1881], ["S", "3a", 0, 0, 0.3947], ["S", "3a", 0, 0, 0.6456], ["S", "3a", 0, 0, 0.6877], ["S", "3a", 0, 0, 0.8958], ["S", "3a", 0, 0, 0.9379]], "relaxed_in": "r²SCAN+rVV10", "starting_structure": "a calculated one, made by putting other elements into a structure from the Materials Project or the Crystallography Open Database and relaxing it with the learned potential PET-OMat"}, "ground_state": {"method": "r²SCAN+rVV10", "program": "dft", "energy_above_hull_meV_per_atom": 6, "magnetic_order": "ferromagnetic", "kind_of_order_is_decided_in_this_method": false}, "notes_on_the_results": {"notes": ["The anisotropy is not settled, since the spins' response to spin–orbit coupling could not be solved.", "The remaining notes are on the crystal's structure and ground state.", "The crystal's relaxation moved far from the starting structure.", "The magnetic order is undecided, since the lowest states are too close to rank with confidence. DFT often gives a metal weak moments that the real one lacks, so this one's may not be real."]}, "run_times": {"this_calculation": ["r²SCAN single point with force-theorem magnetic anisotropy, stopped by an error (12 atoms, 196 k-points, spin-polarised): 54 s on 16 vCPUs (AMD EPYC)."]}}